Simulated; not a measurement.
{"formula": "LaAu3Zn9", "space_group": "C2/m", "property": "relaxed structure and formation energy", "method": {"name": "r²SCAN", "program": "our DFT code", "known_error": "On alloys and other crystals with few anions or none in our tests, it missed measured formation enthalpies by 0.05 eV per atom and volumes by 1.5% on average. Its competing phases and elements may have used any of our builds. Put on one zero, their energies agreed within 0.13 meV per atom in nine of ten, but about one magnetic run in fifty ended in another state."}, "notes": ["A learned potential took the relaxation's first steps, and DFT finished it. No distortion of lower symmetry was looked for, except any that an order of spins or orbitals brings, so the crystal may be unstable against one.", "The values with spin–orbit coupling rest on a further run, with no atom moved. All the others leave it out. In our tests on six compounds, our DFT code and VASP differed by 0.01 eV per atom on average in the coupling's effect on the formation energy.", "The hull is built from a list of measured and predicted phases of these elements, in the same method. Most of those were relaxed by a learned potential and then loosely by DFT, which in a few left the potential's cell as it was.", "In our tests the cohesive energies of 22 transition metals missed by 0.4 eV per atom on average, and a compound carries its elements' errors in proportion.", "The states at the Fermi level are averaged over about 0.1 eV.", "A label such as Au1 counts that element's sites, in the structure's order.", "The formation energy is relative to double hcp La, fcc Au and hcp Zn.", "Our list of phases has no other structure of this formula, so none was compared."], "structure": {"cell": {"a": 5.37, "b": 12.814, "c": 6.924, "beta": 112.94}, "sites": [["La", "2a", 0, 0, 0], ["Au", "2c", 0, 0, 0.5], ["Au", "4e", 0.25, 0.25, 0], ["Zn", "2d", 0, 0.5, 0.5], ["Zn", "8j", 0.1055, 0.3903, 0.2243], ["Zn", "8j", 0.1962, 0.1786, 0.3625]], "relaxed_in": "r²SCAN", "before_relaxation": {"source": "a calculated one from the Alexandria database", "space_group": "C2/m", "cell": {"a": 5.419, "b": 12.915, "c": 7.008, "beta": 111.67}, "sites": [["La", "2a", 0, 0, 0], ["Au", "2c", 0, 0, 0.5], ["Au", "4e", 0.25, 0.25, 0], ["Zn", "2d", 0, 0.5, 0.5], ["Zn", "8j", 0.103, 0.3917, 0.2219], ["Zn", "8j", 0.1829, 0.179, 0.3601]]}}, "values": {"formation_energy_eV_per_atom": -0.273, "energy_above_hull_meV_per_atom": 99, "cohesive_energy_eV_per_atom": 2.38, "band_gap_eV": 0.0, "states_at_fermi_level_per_eV_per_atom": 0.4, "unenhanced_sommerfeld_coefficient_mJ_per_K2_per_mol_of_atoms": 0.95, "density_g_per_cm3": 9.98, "volume_Å3_per_atom": 16.88, "magnetic_order": "none", "formation_energy_with_spin_orbit_eV_per_atom": -0.285, "band_gap_with_spin_orbit_eV": 0.0, "states_at_fermi_level_with_spin_orbit_per_eV_per_atom": 0.4, "dimensions_of_bonding": 3, "is_polar": false, "nearest_neighbours_Å": {"Zn–Zn": 2.54, "Au–Zn": 2.64, "La–Zn": 3.25}, "neighbours": {"La": "14 Zn at 3.25 to 3.46 Å and 6 Au (2 at 3.46 and 4 at 3.47 Å)", "Au1": "10 Zn (4 at 2.64, 2 at 2.68 and 4 at 2.83 Å) and 2 La at 3.46 Å [icosahedron]", "Au2": "8 Zn at 2.64 to 2.86 Å, 2 Au at 2.68 Å and 2 La at 3.47 Å [icosahedron]", "Zn1": "8 Zn (4 at 2.60 and 4 at 2.76 Å), 2 Au at 2.68 Å and 2 La at 3.46 Å [icosahedron]", "Zn2": "7 Zn at 2.60 to 3.06 Å, 3 Au (2 at 2.64 and 1 at 2.68 Å) and 2 La at 3.32 and 3.38 Å [distorted icosahedron]", "Zn3": "10 Zn at 2.54 to 3.35 Å, 3 Au (1 at 2.79, 1 at 2.83 and 1 at 2.86 Å) and 1 La at 3.25 Å"}, "lowest_mixture_of_other_formulas": [{"formula": "LaAu4Zn9", "space_group": "I4/mcm", "share_of_atoms": 0.538, "formation_energy_eV_per_atom": -0.386, "structure_is_by_analogy": true}, {"formula": "LaAu2Zn9", "space_group": "I4_1/amd", "share_of_atoms": 0.462, "formation_energy_eV_per_atom": -0.356, "structure_is_from": "Alexandria"}], "energy_above_that_mixture_meV_per_atom": 99}, "notes_on_the_results": {"notes": ["No lower state came from starting with parallel spins."]}, "run_times": {"relaxation_and_ground_state": ["The learned potential PET-MAD, first guess at the structure, which DFT may not use (13 atoms): 9 s on 4 vCPUs (AMD EPYC).", "Our DFT code, r²SCAN single point, 2 runs (13 atoms): 23 s (48 k-points, spin-polarised) and 35 s (192 k-points, light settings) on 4 vCPUs (Intel Xeon).", "Our DFT code, r²SCAN single point, 3 runs (13 atoms): from 15 s (384 k-points) to 19 s (192 k-points, spin-polarised, light settings) on 16 vCPUs (Intel Xeon), summing to 49 s.", "Our DFT code, r²SCAN relaxation (13 atoms, 240 k-points, 6 steps): 25 s on 16 vCPUs (Intel Xeon).", "Our DFT code, r²SCAN single point with band energies (13 atoms, 240 k-points, bands at 295 k-points): 35 s on 16 vCPUs (Intel Xeon).", "Our DFT code, r²SCAN single point with density of states (13 atoms, 108 k-points, 864-point k-mesh for the density of states): 18 s on 16 vCPUs (Intel Xeon).", "Our DFT code, r²SCAN+SOC single point with density of states (13 atoms, 108 k-points, 864-point k-mesh for the density of states): 87 s on 16 vCPUs (Intel Xeon).", "Together these used 62 vCPU-minutes."]}}